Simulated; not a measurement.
{"formula": "ZrPtAl", "space_group": "P-62m", "property": "relaxed structure and formation energy", "method": {"name": "r²SCAN", "program": "dft", "known_error": "On alloys and other crystals with few anions or none in our tests, it missed measured formation enthalpies by 0.05 eV per atom and volumes by 1.5% on average."}, "notes": ["A learned potential took the relaxation's first steps, and DFT finished it. No distortion of lower symmetry was looked for, except any that an order of spins or orbitals brings, so the crystal may be unstable against one.", "The values with spin–orbit coupling rest on a further run, with no atom moved. All the others leave it out.", "The hull is built from a list of measured and predicted phases of these elements, in the same method. Most of those were relaxed by a learned potential and then loosely by DFT, which in a few left the potential's cell as it was.", "In our tests the cohesive energies of 22 transition metals missed by 0.4 eV per atom on average, and a compound carries its elements' errors in proportion.", "The states at the Fermi level are averaged over about 0.1 eV.", "A label such as Pt1 counts that element's sites, in the structure's order.", "The formation energy is relative to ω-Zr (lower in r²SCAN than its usual form), fcc Pt and fcc Al."], "structure": {"cell": {"a": 6.799, "c": 3.986}, "sites": [["Zr", "3f", 0.4145, 0, 0], ["Pt", "1a", 0, 0, 0], ["Pt", "2d", "1/3", "2/3", 0.5], ["Al", "3g", 0.7523, 0, 0.5]], "relaxed_in": "r²SCAN", "before_relaxation": {"source": "a calculated one from the Materials Project", "space_group": "P-62m", "cell": {"a": 6.824, "c": 3.954}, "sites": [["Zr", "3f", 0.4137, 0, 0], ["Pt", "1a", 0, 0, 0], ["Pt", "2d", "1/3", "2/3", 0.5], ["Al", "3g", 0.7517, 0, 0.5]]}}, "values": {"formation_energy_eV_per_atom": -1.142, "energy_above_hull_meV_per_atom": 0, "cohesive_energy_eV_per_atom": 6.13, "band_gap_eV": 0.0, "states_at_fermi_level_per_eV_per_atom": 0.65, "unenhanced_sommerfeld_coefficient_mJ_per_K2_per_mol_of_atoms": 1.53, "density_g_per_cm3": 9.78, "volume_Å3_per_atom": 17.73, "magnetic_order": "none", "formation_energy_with_spin_orbit_eV_per_atom": -1.146, "band_gap_with_spin_orbit_eV": 0.0, "states_at_fermi_level_with_spin_orbit_per_eV_per_atom": 0.63, "dimensions_of_bonding": 3, "is_polar": false, "nearest_neighbours_Å": {"Pt–Al": 2.61, "Zr–Pt": 2.82}, "neighbours": {"Zr": "5 Pt (1 at 2.82 and 4 at 2.86 Å), 6 Al (2 at 3.04 and 4 at 3.16 Å) and 4 Zr at 3.55 Å", "Pt1": "6 Al at 2.61 Å and 3 Zr at 2.82 Å", "Pt2": "3 Al at 2.61 Å and 6 Zr at 2.86 Å", "Al": "4 Pt at 2.61 Å, 2 Al at 2.92 Å and 6 Zr (2 at 3.04 and 4 at 3.16 Å)"}, "shortest_distances_of_other_pairs_Å": {"Pt–Pt": 3.93}, "lowest_mixture_of_other_formulas": [{"formula": "Zr6Pt7Al16", "space_group": "Fm-3m", "share_of_atoms": 0.509, "formation_energy_eV_per_atom": -1.0, "structure_is_from": "the Materials Project"}, {"formula": "ZrPt", "space_group": "Cmcm", "share_of_atoms": 0.386, "formation_energy_eV_per_atom": -1.207, "structure_is_from": "the Materials Project"}, {"formula": "Zr2PtAl3", "space_group": "P6_3/mmc", "share_of_atoms": 0.105, "formation_energy_eV_per_atom": -0.893, "structure_is_from": "Alexandria"}], "energy_above_that_mixture_meV_per_atom": -74}, "notes_on_the_results": {"notes": ["Another structure of this formula, one from the Materials Project in space group P-62c, lies 3 meV per atom above the crystal, which counts as a tie, and has nearly the same volume.", "No lower state came from starting with parallel or opposed spins."]}, "run_times": {"relaxation_and_ground_state": ["r²SCAN single point, 11 runs: from 8 s (9 atoms, 324 k-points, light settings) to 1.8 min (9 atoms, 243 k-points, spin-polarised, light settings) on 4 vCPUs, summing to 7.6 min.", "r²SCAN single point, 3 runs (18 atoms, spin-polarised, light settings): from 21 s (162 k-points) to 59 s (180 k-points) on 16 vCPUs, summing to 2.1 min.", "r²SCAN relaxation, 2 runs (9 atoms): 80 s (360 k-points, 5 steps) and 2.3 min (270 k-points, 9 steps) on 4 vCPUs (AMD EPYC).", "r²SCAN single point with band energies (9 atoms, 360 k-points, bands at 144 k-points): 17 s on 16 vCPUs (Intel Xeon).", "r²SCAN single point with density of states (9 atoms, 200 k-points, 1,600-point k-mesh for the density of states): 33 s on 4 vCPUs (AMD EPYC).", "r²SCAN+SOC single point with density of states (9 atoms, 200 k-points, 1,600-point k-mesh for the density of states): 43 s on 16 vCPUs (AMD EPYC).", "Together these used 97 vCPU-minutes."]}}